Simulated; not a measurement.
{"formula": "CaAl2O4", "space_group": "P2_1/m", "property": "point defect", "of": {"defect": "interstitial Al"}, "method": {"name": "HSE06 supercell at one k-point, with the atoms held where r²SCAN left them after a search in PBEsol, and corrected for its size", "program": "VASP 6.6.1, with our DFT code for the band gap and the permittivities, and pydefect 0.10.1 for the correction", "known_error": "This sort of defect wasn't checked systematically, but donors' levels deeper than 0.1 eV were 0.3 eV from measured ones on average, and anion vacancies' 0.5 eV."}, "notes": ["Charges from +3 to −1 were calculated, in a supercell of 112 atoms whose images lie 11.0 Å apart. There, at one mean-value k-point, away from Γ, VASP relaxed ten defect structures with PBEsol, and then, with r²SCAN, the best at each charge that the defect held. A relaxation stops, often at its first step in the second functional, once it is predicted to gain under 4 meV more in the first or 8 meV in the second, and that gain is counted. One that runs out of steps may have up to 50 meV left. The size correction (after Kumagai and Oba) uses a static permittivity of 8.9 to 10.4 by axis.", "Each charge's spin was chosen in PBEsol, at a k-point that splits degenerate levels, so a higher one may be the true one. Only its likeliest places were calculated, so a lower one may have been missed. Only the nearest neighbours are listed, so longer bonds may be left out.", "The remaining notes are on the crystal's structure and ground state.", "The gap in r²SCAN is typically 20 to 30% too narrow, by our tests."], "caution": "Some of these results are doubtful; see the notes after them.", "structure": {"cell": {"a": 5.559, "b": 3.762, "c": 7.052, "beta": 101.4}, "sites": [["Ca", "2e", 0.2312, 0.25, 0.4282], ["Al", "2e", 0.3464, 0.25, 0.8712], ["Al", "2e", 0.8442, 0.25, 0.8877], ["O", "2e", 0.0424, 0.25, 0.6969], ["O", "2e", 0.1433, 0.25, 0.0746], ["O", "2e", 0.5568, 0.25, 0.6934], ["O", "2e", 0.6421, 0.25, 0.0715]], "relaxed_in": "r²SCAN", "starting_structure": "a calculated one from the Materials Project"}, "values": {"host_band_gap_eV": 6.88, "stable_charges": [3, 2, 1, 0, -1], "transition_levels": [{"charges": "+3/+2", "above_valence_band_eV": 3.19, "below_conduction_band_eV": 3.69}, {"charges": "+2/+1", "above_valence_band_eV": 3.91, "below_conduction_band_eV": 2.97}, {"charges": "+1/0", "above_valence_band_eV": 6.11, "below_conduction_band_eV": 0.77}, {"charges": "0/-1", "above_valence_band_eV": 6.53, "below_conduction_band_eV": 0.35}]}, "ground_state": {"method": "r²SCAN", "program": "our DFT code", "energy_above_hull_meV_per_atom": 0, "magnetic_order": "none"}, "notes_on_the_results": {"notes": ["VASP then ran HSE06 on five of the defect's structures and on the perfect cell, with the atoms held. Those are the states that were stable in r²SCAN or might become so, and the hybrid hasn't tested any other charge. The valence-band top is the perfect cell's highest level, moved by r²SCAN's step from its k-point to the true top, and the gap of 6.9 eV is HSE06's by our DFT code.", "As the Fermi level rises through the gap, the defect's charge goes from +3 to +2, then +1, then 0, then −1. (+3/+2) lies 3.19 eV above the valence-band top and 3.69 eV below the conduction-band bottom. (+2/+1) lies 3.91 eV above the valence-band top and 2.97 eV below the conduction-band bottom. (+1/0) lies 6.11 eV above the valence-band top and 0.77 eV below the conduction-band bottom. (0/−1) lies 6.53 eV above the valence-band top and 0.35 eV below the conduction-band bottom.", "Counting from the valence-band top, the study from r²SCAN's energies, in the same gap, has (+3/+2) at 3.16 eV; (+2/+1) at 4.06 eV; (+1/0) at 6.03 eV; (0/−1) at 6.58 eV.", "At a charge of +3, it has 5 O at 1.74 to 1.95 Å. At a charge of +2, with one unpaired electron and 44% of the atoms' spin on one Al, it has 3 O at 1.75 to 1.86 Å. At a charge of +1, it has 3 O at 1.77 to 2.03 Å. At a charge of 0, with one unpaired electron and 61% of the atoms' spin on one Ca and one Al, it has 3 O at 1.85 to 2.03 Å. At a charge of −1, it has 3 O at 2.08 Å, and one Ca atom has moved 1.0 Å away from it.", "In the study in r²SCAN, the last electron at a charge of −1 is bound hardly more deeply, if at all, than one that traps itself in the perfect crystal, which gains 0.47 eV with its self-interaction avoided. So it may belong or pass to the host, and that charge may not be stable. HSE06 often makes so wide a gap too narrow, by a few tenths of an eV or, in the widest, by over 2 eV, so levels may lie further from one edge or both than is given, and one just inside the true gap may be missed."]}, "run_times": {"this_property": ["Our DFT code, r²SCAN single point (14 atoms, 60 k-points): 4 s on 4 vCPUs (AMD EPYC).", "Our DFT code, HSE06 single point with band energies (14 atoms, 36 k-points, bands at 4 k-points): 27 s on 16 vCPUs (AMD EPYC).", "Our DFT code, r²SCAN single point with band energies (14 atoms, 128 k-points, bands at 4 k-points): 10 s on 4 vCPUs (AMD EPYC).", "Our DFT code, r²SCAN DFPT Γ-point phonons, permittivity and Born charges with their ground state (14 atoms, 60 k-points, further k-points of its own for the field's response): 17 s on 16 vCPUs (AMD EPYC).", "pydefect, finite-size charge corrections, 16 runs: 1 to 3 s each on 4 vCPUs (AMD EPYC), summing to 33 s.", "Its runs, timed or not, include those on the perfect crystal, and the semilocal search for the defect's structures."]}}